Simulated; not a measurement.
{"formula": "Pb2ZrTiO6", "space_group": "R3m", "property": "a dopant's or impurity's charge states, levels and formation energy", "of": {"defect": "Au on Zr's site"}, "series": ["Guests on Zr's site in Pb2ZrTiO6 (R3m)", "Au on Zr's site in different crystals"], "results": {"r²SCAN": {"method": {"name": "r²SCAN supercell at one k-point, searched from several starting structures in PBEsol, corrected for its size, and set against HSE06's band edges, with the energies of the states that are stable or nearly so from a larger supercell of 130 atoms", "program": "VASP 6.6.1 for the supercells and the alignment of the band edges, and our DFT code for the host's permittivities, gap in HSE06 and competing phases, with our own scripts for the search, the relaxations and the size correction", "known_error": "As it's run here, against 33 measured levels of 4d and 5d metals on a site (21 in Si or Ge), this method was 0.18 eV off on average, or 14% of the gap (35% at worst), and mostly too high, where guessing mid-gap is 26% off. Any that it didn't find in the gap (5) count as at its edge. That passed our mark. The tests of the method as it's run here weren't blind: the calculation, and our rules for which values count, were refined after results on those cases had been seen, though nothing was fitted to them. Localised holes have come out as much as 0.8 eV too deep, which for Zn in Ga₂O₃ was 108% of the measured depth. Formation energies were checked only for 8 interstitial 3d metals in Si, and were 0.43 eV (16%) from measured ones on average, and mostly too low.", "formation_energies": "They are VASP's, all lowered by 0.13 eV, which is our DFT code's difference from it on single points at a charge of −3, each with its own elements. That is because VASP's PAW files here are lighter."}, "values": {"host_band_gap_in_HSE06_eV": 3.88, "stable_charges": [1, -2, -3], "further_charges_may_be_stable": true, "transition_levels": [{"charges": "+1/-2", "rests_on": "the carrier's orbital in the distorted cell without it, which avoids self-interaction", "above_valence_band_eV": 1.26, "below_conduction_band_eV": 2.62}, {"charges": "-2/-3", "rests_on": "the carrier's orbital in the distorted cell without it, which avoids self-interaction", "above_valence_band_eV": 1.31, "below_conduction_band_eV": 2.57, "kind": "hole localised at the defect"}], "formation_energy_with_fermi_level_at_valence_band_top_eV": {"+1": 1.63, "0": 3.01, "-1": 4.21, "-2": 5.41, "-3": 6.72}, "formation_energy_with_fermi_level_in_mid_gap_eV": 0.9, "growth_for_these_energies": {"favours_the_defect": "most", "chemical_potentials_from_elements_at_0_K_eV": {"Au": 0.0, "Zr": -9.04}, "in_equilibrium_with": ["the phases into which the crystal would decompose, in its place", "elemental Au", "O₂ gas at 1000 K and 1 bar", "solid ZrO₂ from the Materials Project"]}, "unpaired_electrons": {"+1": 0, "-2": 1, "-3": 0}, "capture_of_a_carrier": {"charge_before": 1, "captures": "electron", "zero_phonon_line_eV": 2.49, "relaxation_energy_eV": 1.2, "mean_phonon_energy_meV": 63, "huang_rhys_factor": null, "classical_barrier_to_nonradiative_capture_eV": 0.35, "emission_peak_if_radiative_eV": 1.29, "emission_width_at_300_K_eV": 0.71}}, "bader_charges": {"method": "Bader's partition of r²SCAN's density in our DFT code, on VASP's structures and spins, in units of e. They are usually much smaller than formal charges.", "by_the_cell's_charge": {"+3": {"guest": 1.68, "atom_that_it_replaces": 2.64, "nearest_neighbours": [{"element": "O", "count": 6, "mean_charge": -1.05, "in_the_perfect_crystal": -1.3}]}, "+1": {"guest": 1.7, "atom_that_it_replaces": 2.64, "nearest_neighbours": [{"element": "O", "count": 6, "mean_charge": -1.09, "in_the_perfect_crystal": -1.3}]}, "−3": {"guest": 0.41, "atom_that_it_replaces": 2.64, "nearest_neighbours": [{"element": "O", "count": 2, "mean_charge": -1.16, "in_the_perfect_crystal": -1.31}]}}}, "second_code": {"method": "Our DFT code repeated the stable states in r²SCAN as single points on VASP's structures and spins, with its own PAW files and its own energies of the elements. It then searched each for a lower electronic state, with the spin free and the atoms held. The structures, the band edges, any change in a larger supercell and any hydrogen-like estimate are taken from the first calculation, so those aren't checked. For a localised carrier only the closed shell at its structure was repeated, since its energy is taken from that.", "levels_above_valence_band": {"(+1/−2)": {"VASP_eV": 1.26, "dft_eV": 1.27, "difference_as_percent_of_the_gap": 0.3}, "(−2/−3)": {"VASP_eV": 1.31, "dft_eV": 1.29, "difference_as_percent_of_the_gap": -0.4}}, "formation_energy_from_the_elements_in_mid_gap": {"VASP_eV": 10.07, "dft_eV": 9.94, "difference_as_percent": -1.3}, "search_by_charge": {"+3": "It found no state more than 0.05 eV lower.", "+1": "It found no state more than 0.05 eV lower.", "−3": "It found no state more than 0.05 eV lower."}}}, "HSE06": {"method": {"name": "HSE06 supercell at one k-point, with the atoms relaxed from where r²SCAN left them after a search in PBEsol, and corrected for its size, with r²SCAN's changes of energy in a larger supercell of 130 atoms", "program": "Our DFT code, after the semilocal runs in VASP 6.6.1, with our own scripts for the search, the relaxations and the size correction", "known_error": "As it's run here, against 33 measured levels of 4d and 5d metals on a site (21 in Si or Ge), this method was 0.12 eV off on average, or 10% of the gap (32% at worst), and mostly too high, where guessing mid-gap is 26% off. Any that it didn't find in the gap (6) count as at its edge. That passed our mark. The tests of the method as it's run here weren't blind: the calculation, and our rules for which values count, were refined after results on those cases had been seen, though nothing was fitted to them. It usually binds a localised hole less deeply than the study in r²SCAN does."}, "values": {"host_band_gap_eV": 3.92, "stable_charges": null, "transition_levels": [{"charges": "+3/+1", "above_valence_band_eV": null, "below_conduction_band_eV": null}, {"charges": "+1/-1", "above_valence_band_eV": 1.11, "below_conduction_band_eV": 2.81}, {"charges": "-1/-3", "above_valence_band_eV": 1.18, "below_conduction_band_eV": 2.74}]}}, "DD-RSH-CAM": {"method": {"name": "DD-RSH-CAM supercell at one k-point, with the atoms relaxed from where r²SCAN left them after a search in PBEsol, and corrected for its size, with r²SCAN's changes of energy in a larger supercell of 130 atoms", "program": "Our DFT code, after the semilocal runs in VASP 6.6.1, with our own scripts for the search, the relaxations and the size correction", "known_error": "As it's run here, against 31 measured levels of 4d and 5d metals on a site (21 in Si or Ge), this method was 0.17 eV off on average, or 13% of the gap (32% at worst), and mostly too high, where guessing mid-gap is 25% off. Any that it didn't find in the gap (6) count as at its edge. That passed our mark. It gave no value for 2 more. The tests of the method as it's run here weren't blind: the calculation, and our rules for which values count, were refined after results on those cases had been seen, though nothing was fitted to them. Localised holes have come out over 1 eV too deep, which for Li in MgO is over 150% of the measured depth."}, "values": {"host_band_gap_eV": 4.42, "stable_charges": null, "transition_levels": [{"charges": "+3/+1", "above_valence_band_eV": null, "below_conduction_band_eV": null}, {"charges": "+1/-1", "above_valence_band_eV": 1.17, "below_conduction_band_eV": 3.24}, {"charges": "-1/-2", "above_valence_band_eV": 1.17, "below_conduction_band_eV": 3.24}, {"charges": "-2/-3", "above_valence_band_eV": 1.37, "below_conduction_band_eV": 3.04}]}}}, "agreement": "This defect has no settled list of stable charges in HSE06 or DD-RSH-CAM, so the functionals aren't compared on those, or on whether it has donor or acceptor levels. Of the levels that can be compared, (−2/−3) differs most: r²SCAN and DD-RSH-CAM put it 34% and 31% of the way up their gaps, and differ by 3% of the gap. Levels that aren't settled in HSE06 and DD-RSH-CAM are left out of this comparison, and may differ more. These results aren't independent: the hybrids start from r²SCAN's structures and spins, or from each other's, and try no other charge, and r²SCAN takes HSE06's band edges.", "formation_energy_from_the_elements_in_mid_gap": {"about": "The guest comes from its element at 0 K, and any atom that it replaces returns to its own, so no compound limits their chemical potentials. The Fermi level is in the middle of HSE06's gap, and each method has its own lowest charge there. The elements have r²SCAN's structures and magnetic orders in each method, but for weak moments and moves worth under 0.05 eV, and any change that r²SCAN found in a larger supercell is added in each. Unless it's noted otherwise, the r²SCAN and rev-vdW-DF2 values are VASP's, shifted by our DFT code's difference from it on single points in r²SCAN. The HSE06 value comes from the same code and supercells as its levels, with no dispersion forces. The rev-vdW-DF2 value comes from single points in VASP on r²SCAN's structures and spins, at each charge within 0.5 eV of the lowest in r²SCAN. HSE06's and rev-vdW-DF2's formation energies haven't been checked against measurements.", "r²SCAN": {"program": "VASP, shifted towards our DFT code", "charge": -3, "energy_eV": 9.94}, "HSE06": {"no_value": "It isn't settled in this method."}, "rev-vdW-DF2": {"program": "VASP, shifted towards our DFT code", "charge": -3, "energy_eV": 9.32}, "agreement": {"on_the_sign": "they agree", "spread_eV": 0.62, "spread_as_percent_of_the_mean_size": 6}}, "explaining_quantities": {"about": "These are for the first supercell, and the charges that came out stable, except those whose energy is only an estimate. Each functional relaxes from the last one's structure, and stops once it's predicted to gain under 8 meV more (16 in r²SCAN, after its first step), so distances may be a few hundredths of an Å off its own minimum, or still the last one's. One k-point can split bonds that should be equal, by as much as 6% for a soft centre in a narrow gap, and so a splitting of that size doesn't show a real distortion. A guest's move off its site may be false too. Orbitals are Kohn–Sham ones at the supercell's one k-point, which misses the band edges, and count from that functional's own valence-band top with no correction for the cell's charge, so they aren't transition levels. The nearest atoms needn't all be bonded.", "host_band_edges_on_r²SCAN's_structure_with_the_mean_potentials_aligned": {"r²SCAN": {"valence_band_top_eV": 0.0, "conduction_band_bottom_eV": 2.99}, "HSE06": {"valence_band_top_eV": -0.43, "conduction_band_bottom_eV": 3.45}}, "host_static_permittivity_in_r²SCAN_principal_values": [30.0, 177.4, 177.4], "r²SCAN": {"moments_and_shares": "within VASP's atomic spheres", "nearest_atoms_of_the_replaced_atom_Å": {"O": [2.02, 2.02, 2.02, 2.19, 2.19, 2.2]}, "by_charge": {"+3": {"is_settled": false, "nearest_atoms_Å": {"O": [1.99, 2.01, 2.02, 2.03, 2.06, 2.07]}, "guest_off_its_site_Å": 0.24, "largest_move_of_a_host_atom_Å": 0.72, "the_cell's_moment_μB": 0, "highest_filled_orbital": {"eV": 0.14, "percent_on_the_guest": 5}, "lowest_empty_orbital": {"eV": 1.16, "percent_on_the_guest": 7}}, "+1": {"nearest_atoms_Å": {"O": [1.98, 1.99, 1.99, 2.03, 2.04, 2.04]}, "guest_off_its_site_Å": 0.24, "largest_move_of_a_host_atom_Å": 0.29, "the_cell's_moment_μB": 0, "highest_filled_orbital": {"eV": 0.01, "percent_on_the_guest": 4}, "lowest_empty_orbital": {"eV": 1.73, "percent_on_the_guest": 38}}, "-2": {"nearest_atoms_Å": {"O": [1.97, 1.98, 2.28, 2.69], "Pb": [3.05, 3.06]}, "guest_off_its_site_Å": 1.03, "largest_move_of_a_host_atom_Å": 0.63, "percent_of_the_trapped_carrier_on_the_guest": 45}, "-3": {"nearest_atoms_Å": {"O": [1.97, 1.99, 2.57, 2.77], "Pb": [2.89, 3.0]}, "guest_off_its_site_Å": 1.13, "largest_move_of_a_host_atom_Å": 0.69, "the_cell's_moment_μB": 0, "highest_filled_orbital": {"eV": 0.52, "percent_on_the_guest": 37}, "lowest_empty_orbital": {"eV": 3.15, "percent_on_the_guest": 0}}}}, "HSE06": {"moments_and_shares": "Hirshfeld's and Voronoi's, in our DFT code", "nearest_atoms_of_the_replaced_atom_Å": {"O": [2.0, 2.01, 2.01, 2.21, 2.21, 2.22]}, "by_charge": {"+4": {"is_settled": false, "nearest_atoms_Å": {"O": [1.94, 1.97, 2.0, 2.01, 2.04, 2.05]}, "guest_off_its_site_Å": 0.3, "largest_move_of_a_host_atom_Å": 0.78, "the_cell's_moment_μB": 1, "moment_on_the_guest_μB": 0.02, "highest_filled_orbital": {"eV": 0.16, "percent_on_the_guest": 2}, "lowest_empty_orbital": {"eV": 1.22, "percent_on_the_guest": 2}}, "+3": {"is_settled": false, "nearest_atoms_Å": {"O": [1.96, 1.97, 1.99, 2.02, 2.05, 2.06]}, "guest_off_its_site_Å": 0.27, "largest_move_of_a_host_atom_Å": 0.76, "the_cell's_moment_μB": 0, "highest_filled_orbital": {"eV": 0.07, "percent_on_the_guest": 3}, "lowest_empty_orbital": {"eV": 2.11, "percent_on_the_guest": 6}}, "+1": {"is_settled": false, "nearest_atoms_Å": {"O": [1.95, 1.95, 1.95, 2.0, 2.02, 2.02]}, "guest_off_its_site_Å": 0.3, "largest_move_of_a_host_atom_Å": 0.31, "the_cell's_moment_μB": 0, "highest_filled_orbital": {"eV": -0.08, "percent_on_the_guest": 2}, "lowest_empty_orbital": {"eV": 2.78, "percent_on_the_guest": 34}}, "-1": {"is_settled": false, "nearest_atoms_Å": {"O": [1.97, 1.98, 2.03, 2.03, 2.43, 2.51]}, "guest_off_its_site_Å": 0.22, "largest_move_of_a_host_atom_Å": 0.49, "the_cell's_moment_μB": 0, "highest_filled_orbital": {"eV": 0.05, "percent_on_the_guest": 28}, "lowest_empty_orbital": {"eV": 3.26, "percent_on_the_guest": 37}}, "-3": {"is_settled": false, "nearest_atoms_Å": {"O": [1.95, 1.98, 2.61, 2.82], "Pb": [2.92, 3.05]}, "guest_off_its_site_Å": 1.15, "largest_move_of_a_host_atom_Å": 0.63, "the_cell's_moment_μB": 0, "highest_filled_orbital": {"eV": 0.54, "percent_on_the_guest": 36}, "lowest_empty_orbital": {"eV": 4.15, "percent_on_the_guest": 0}}}}, "DD-RSH-CAM": {"moments_and_shares": "Hirshfeld's and Voronoi's, in our DFT code", "nearest_atoms_of_the_replaced_atom_Å": {"O": [2.0, 2.0, 2.01, 2.22, 2.22, 2.23]}, "by_charge": {"+4": {"is_settled": false, "nearest_atoms_Å": {"O": [1.93, 1.96, 1.98, 2.01, 2.04, 2.05]}, "guest_off_its_site_Å": 0.33, "largest_move_of_a_host_atom_Å": 0.81, "the_cell's_moment_μB": 1, "moment_on_the_guest_μB": 0.01, "highest_filled_orbital": {"eV": 0.11, "percent_on_the_guest": 2}, "lowest_empty_orbital": {"eV": 1.83, "percent_on_the_guest": 2}}, "+3": {"is_settled": false, "nearest_atoms_Å": {"O": [1.94, 1.96, 1.97, 2.01, 2.05, 2.06]}, "guest_off_its_site_Å": 0.3, "largest_move_of_a_host_atom_Å": 0.8, "the_cell's_moment_μB": 0, "highest_filled_orbital": {"eV": 0.02, "percent_on_the_guest": 2}, "lowest_empty_orbital": {"eV": 2.73, "percent_on_the_guest": 7}}, "+1": {"is_settled": false, "nearest_atoms_Å": {"O": [1.93, 1.94, 1.94, 2.0, 2.02, 2.02]}, "guest_off_its_site_Å": 0.32, "largest_move_of_a_host_atom_Å": 0.33, "the_cell's_moment_μB": 0, "highest_filled_orbital": {"eV": -0.1, "percent_on_the_guest": 1}, "lowest_empty_orbital": {"eV": 3.33, "percent_on_the_guest": 33}}, "-1": {"is_settled": false, "nearest_atoms_Å": {"O": [1.96, 1.97, 2.03, 2.04, 2.45, 2.51]}, "guest_off_its_site_Å": 0.24, "largest_move_of_a_host_atom_Å": 0.47, "the_cell's_moment_μB": 0, "highest_filled_orbital": {"eV": -0.17, "percent_on_the_guest": 4}, "lowest_empty_orbital": {"eV": 3.79, "percent_on_the_guest": 38}}, "-2": {"is_settled": false, "nearest_atoms_Å": {"O": [1.95, 1.96, 2.26, 2.82], "Pb": [3.08, 3.11]}, "guest_off_its_site_Å": 1.08, "largest_move_of_a_host_atom_Å": 0.56, "the_cell's_moment_μB": 1, "moment_on_the_guest_μB": 0.46, "highest_filled_orbital": {"eV": 0.2, "percent_on_the_guest": 26}, "lowest_empty_orbital": {"eV": 2.35, "percent_on_the_guest": 41}}, "-3": {"is_settled": false, "nearest_atoms_Å": {"O": [1.95, 1.98, 2.64, 2.86], "Pb": [2.93, 3.07]}, "guest_off_its_site_Å": 1.18, "largest_move_of_a_host_atom_Å": 0.61, "the_cell's_moment_μB": 0, "highest_filled_orbital": {"eV": 0.51, "percent_on_the_guest": 36}, "lowest_empty_orbital": {"eV": 4.83, "percent_on_the_guest": 0}}}}}, "structure": {"host": {"relaxed_in": "r²SCAN", "relaxed_by": "our DFT code", "cell": {"a": 5.734, "c": 14.243}, "sites": [["Pb", "3a", 0, 0, 0], ["Pb", "3a", 0, 0, 0.4975], ["Zr", "3a", 0, 0, 0.7297], ["Ti", "3a", 0, 0, 0.2297], ["O", "9b", 0.1667, 0.8333, 0.2936], ["O", "9b", 0.1768, 0.8232, 0.7988]], "starting_structure": "a calculated one from the Materials Project"}, "defect_in_r²SCAN": {"supercell_vectors_Å": [[5.734, -6.621, -4.748], [-2.867, 8.276, -4.748], [5.734, 6.621, 4.748]], "the_16_nearest_atoms_from_the_guest_by_charge_Å": {"+3, not settled": [["O", -1.24, -1.17, 1.04], ["O", 1.54, -0.58, 1.15], ["O", -0.59, 1.59, 1.1], ["O", -1.47, 0.53, -1.3], ["O", 0.46, -1.58, -1.24], ["O", 1.35, 1.11, -1.11], ["Pb", 0.06, 0.07, -3.2], ["Pb", -2.78, -1.51, -0.79], ["Pb", 2.88, -1.56, -0.76], ["Pb", 0.1, 3.28, -0.76], ["Pb", 0.17, -3.12, 1.55], ["Pb", 2.8, 1.51, 1.53], ["Pb", -2.78, 1.68, 1.82], ["Pb", 0.08, 0.06, 3.91], ["Ti", -2.84, 1.78, -2.21], ["Ti", 0.0, -3.38, -2.18]], "+1": [["O", -1.5, -0.66, 1.11], ["O", 0.22, 1.63, 1.12], ["O", 1.32, -1.03, 1.06], ["O", -0.26, -1.58, -1.25], ["O", -1.36, 1.01, -1.14], ["O", 1.49, 0.66, -1.23], ["Pb", -0.02, -0.16, -3.21], ["Pb", -0.02, 3.23, -0.72], ["Pb", -2.82, -1.6, -0.73], ["Pb", 2.82, -1.68, -0.73], ["Pb", -2.72, 1.51, 1.58], ["Pb", 0.0, -3.11, 1.59], ["Pb", 2.69, 1.58, 1.6], ["Pb", 0.0, 0.01, 3.97], ["Ti", 2.91, 1.62, -2.18], ["Ti", -2.9, 1.71, -2.16]], "-2": [["O", -1.97, -0.05, 0.09], ["O", 1.97, -0.2, 0.01], ["O", 0.36, 2.24, 0.16], ["O", 0.15, -1.26, -2.37], ["Pb", 0.1, 0.5, 3.01], ["Pb", 0.05, -3.02, 0.47], ["O", -1.36, 1.49, -2.43], ["O", 1.62, 1.28, -2.44], ["O", -1.36, -1.86, 2.44], ["O", 1.48, -2.01, 2.33], ["Ti", -2.84, -1.17, 1.53], ["Pb", 2.78, 1.97, 0.42], ["Pb", 2.62, -1.08, -1.99], ["Pb", -2.77, -1.09, -1.79], ["Ti", 2.99, -1.23, 1.48], ["Pb", -2.81, 2.25, 0.45]], "-3": [["O", -1.97, 0.04, 0.05], ["O", 1.99, -0.11, -0.02], ["O", 0.47, 2.53, 0.1], ["O", 0.24, -1.18, -2.49], ["Pb", 0.08, -2.86, 0.4], ["Pb", 0.17, 0.62, 2.93], ["O", -1.29, 1.56, -2.49], ["O", -1.33, -1.83, 2.39], ["O", 1.65, 1.4, -2.48], ["Ti", -2.78, -1.07, 1.46], ["O", 1.54, -1.9, 2.3], ["Pb", -2.74, -0.99, -1.86], ["Pb", 2.63, -0.96, -2.04], ["Pb", 2.78, 2.06, 0.35], ["Ti", 3.03, -1.12, 1.42], ["O", -2.49, -2.63, 0.06]]}}}, "notes": {"on all the methods": ["Charges from +4 to −3 were calculated, in a supercell of 60 atoms whose images lie 10.0 Å apart. There, at one mean-value k-point, away from Γ, VASP relaxed 161 defect structures with PBEsol, and then, with r²SCAN, the best at each charge that the defect held. A relaxation stops, often at its first step in the second functional, once it is predicted to gain under 4 meV more in the first or 8 meV in the second (16 after its first step), and that gain is counted. One that runs out of steps may have up to 50 meV left. The size correction (after Kumagai and Oba) uses a static permittivity of 30 to 177 by axis. Of the structures in PBEsol, 88 began from random distortions, at charges of +4, +3, +2, +1, 0, −1, −2 and −3, and five of these came to no usable end. Where PBEsol left other forms near the best there, the lowest few were relaxed in r²SCAN too. Last, eleven in PBEsol began from the best structure of a nearby charge, which led to a lower state at a charge of +3. That stage, with its finds carried to nearby charges, lowered the first supercell's own state by 0.30 eV at +3. Since the first supercell's size can decide between close structures, eight more of them, at charges of +4, +3, −1 and −3, were relaxed in r²SCAN in a larger one too. No clearly lower state came of that.", "Only the nearest neighbours are listed, so longer bonds may be left out.", "Every value leaves out spin–orbit coupling, which in r²SCAN narrows the host's gap by 0.03 eV (1%). It is strong in the 5d shell of Au, so any level or spin that involves that shell is less sure.", "The host was relaxed with its symmetry kept. On a coarser k-mesh that both codes took, VASP's gap with the supercell's PAW files differs from our DFT code's in HSE06 by −0.056 eV (−1.4%), and in DD-RSH-CAM by +0.013 eV (+0.3%). The conduction-band bottom is set by our DFT code's gap, so depths below it from VASP's cells would change by as much against VASP's own.", "DD-RSH-CAM's share of exact exchange comes from the electronic permittivity in r²SCAN, and wasn't made self-consistent. Fitted to the screening in the random-phase approximation on r²SCAN's bands, its inverse range is 1.40 Å⁻¹.", "The search can still miss a lower structure. In 91 settled defects of a random sample, twelve further random starting structures at each charge that they held lowered the least energy at some Fermi level by over 0.1 eV in 11, in r²SCAN's first supercell. The median of those falls was 0.4 eV (17% of the gap), and the largest 1.9 eV. Counting unstable charges too, 27 of 424 states fell by over 0.1 eV. This record's values include no such further random structures.", "At a charge of +3, the search's last stage replaced its earlier state, for a gain of under 0.5 eV. That earlier state could still be the lower in a larger supercell or a hybrid.", "To scale any error here, 0.1 eV is 2.6% of this crystal's gap in HSE06. The tests and other runs of ours that the methods' notes cite mostly used earlier builds of the programs."], "on r²SCAN": ["Aligned by the mean electrostatic potential, HSE06's valence-band top lies 0.43 eV below r²SCAN's, and its conduction-band bottom 0.46 eV above r²SCAN's, whose gap is 2.99 eV with the supercell's settings. Unless it is said below, a deep level stays put while those edges move, so its depth changes by that edge's shift.", "With r²SCAN, VASP also relaxed the states that are stable or nearly so in a larger supercell, of 130 atoms whose images lie 12.8 Å apart, and corrected them likewise. That changed their energies by +0.86 eV at +4, +0.56 eV at +3, +0.25 eV at +2, +0.07 eV at +1, +0.01 eV at 0, −0.01 eV at −1, −0.12 eV at −2, −0.12 eV at −2 with the hole trapped and −0.06 eV at −3. The results include those changes, while the structures and the relaxation that follows a capture are the first cell's. Any other charge takes the change of the nearest one that was repeated without a trapped carrier. Counting from the valence-band top, the first cell alone gave (+4/+3) at 0.15 eV; (+3/+1) at 0.61 eV; (+1/−3) at 1.30 eV. Not all of that is settled. A still larger cell might move (+3/+1) by up to as much again, either way.", "The level (+1/−2) takes more than one electron at once (negative U), and there the charge 0 lies 0.12 eV higher and −1 lies 0.06 eV higher. At the level (−2/−3) the hole is localised on a single Au (one with 2 O neighbours). Its energy is taken from the orbital that it empties, in the distorted cell with that orbital filled, since r²SCAN would spread it out, and moves with the valence-band top from r²SCAN to HSE06.", "At a charge of +1, it has 6 O at 1.98 to 2.04 Å, where Zr had 6 O at 2.01 to 2.21 Å. At a charge of −3, it has 2 O at 1.98 Å, where Zr had 6 O at 2.01 to 2.21 Å (of which 4 O are now 2.57 to 3.29 Å away), and lies 1.1 Å off the site. At a charge of +3, it has 6 O at 1.99 to 2.07 Å, where Zr had 6 O at 2.01 to 2.21 Å, and 3 O atoms have moved 0.7 Å off their sites. At a charge of −2 the defect has the localised hole. 45% of its orbital is on one Au, with 16% on one O nearby. The Au's 2 bonds to O, of 1.98 Å, shorten by 0.01 Å. Farther out, two O at 2.57 to 5.19 Å move most, by 0.19 Å inwards.", "At a charge of −1 it or the atoms near it can rearrange, but the best such structure that was found misses being stable by 0.06 eV where it comes nearest: it has 5 O at 2.00 to 2.42 Å, where Zr had 6 O at 2.01 to 2.21 Å (of which 1 O is now 2.50 Å away).", "These energies put the crystal 31 meV per atom above its competing phases of other formulas, so it is taken as level with them, which narrows the chemical potentials' range or fixes them.", "At a charge of +1 the defect can capture an electron from the conduction-band bottom, which frees 2.49 eV. The atoms then move, by 9.5 amu^½ Å in mass-weighted distance, and give 1.20 eV to phonons, so the emission peaks at 1.29 eV. Of that relaxation, 0.27 eV is the correction for the cell's size, mostly for the ions' polarisation beyond it. The motion and its forces are only those within the cell. By the forces that set off that motion, the phonons' mean energy is 63 meV. That makes the band 0.65 eV wide at half its height in the cold, and 0.71 eV at 300 K. The two states' parabolas cross 0.35 eV up, which is the classical barrier to capture without light. Any error in HSE06's gap passes into these energies. This capture is at the level (+1/0), 1.38 eV above the valence-band top and 2.49 eV below the conduction-band bottom. That isn't among the levels above, since the state at a charge of 0 misses being stable by 0.12 eV where it comes nearest. In that state, with one unpaired electron and 76% of the atoms' spin on one Au and two O, it has 6 O at 1.99 to 2.29 Å, where Zr had 6 O at 2.01 to 2.21 Å. Stiff modes rule the phonons' mean energy, and far softer ones the atoms' motion, so that Huang–Rhys factor can't be trusted. This isn't the light of a transition within Au's own d or f shells, which wasn't calculated. The electron is taken from its band's edge, though by this method it first traps itself in this crystal, by 0.39 eV, which would lower the zero-phonon line by as much. In our tests of an earlier version of this method in GaN, emission peaks were 0.15 to 0.9 eV too low, or 4 to 26% of its gap.", "Where Au has a partly filled d or f shell, its levels are less sure, since r²SCAN misplaces such a shell. The search stops at a charge of +4, though the defect may have more electrons to lose. So a level may be missing, and the formation energy too high where the Fermi level is low. Runs beyond it were made, but some didn't settle or moved atoms too far out for this cell.", "At a charge of +3, but for the move of the valence-band top to HSE06's, holes are bound hardly more deeply than in the perfect crystal, if at all, and may lie on the host. So that charge isn't counted. Whether a charge more positive than +1 is stable isn't known, since that turns on an energy that this method can't give.", "These numbers aren't settled, and are only for information. With the Fermi level at the valence-band top, the formation energy came out at 1.05 eV at a charge of +4, 0.90 eV at +3 and 1.77 eV at +2. Counted from the valence-band top, the runs put the level (+3/+1) at 0.36 eV.", "O₂ is taken as no richer than at 1000 K and 1 bar, and all else is at 0 K. With the Fermi level less than 1.64 eV below the conduction-band bottom its energy is below zero, so it would form until it had pushed the Fermi level back.", "In such a compound of Pb and Ti, HSE06's gap may be too wide as well as too narrow, and the levels' depths err with it. The edges' error also passes into the formation energies of charged states, and of those with a shallow or localised carrier.", "The chemical potentials rest on energies at 0 K in r²SCAN, by our DFT code, of the elements, the host and any competing phases, each relaxed within its symmetry and searched for lower magnetic states in small cells. Those phases were picked from lists of known and predicted crystals by earlier calculations and learned potentials' estimates, so one may have been missed. Unmeasured cells that seem to be only the host with a little of the guest weren't counted."], "on HSE06": ["Our DFT code then relaxed the perfect cell and ten of the defect's structures in HSE06, on the same lattice. The perfect cell's atoms moved by up to 0.04 Å, which gained 0.07 eV, and the defect's structures were given the same moves beforehand. The valence-band top and the gap of 3.92 eV are HSE06's by our DFT code for the crystal's own cell, whose atoms were relaxed likewise, but on a k-mesh and with its symmetry kept. That widened the gap by 0.04 eV.", "The study in r²SCAN has these doubts. At a charge of +3, but for the move of the valence-band top to HSE06's, holes are bound hardly more deeply than in the perfect crystal, if at all, and may lie on the host. So that charge isn't counted. Whether a charge more positive than +1 is stable isn't known, since that turns on an energy that this method can't give. The hybrid started only from its structures, so a level beside a charge of +3 isn't settled here either.", "A charge of +4 isn't counted, since its last carriers may belong to the host, and stay near the defect only in so small a cell. But it may be a real state of the defect.", "At each structure's end our DFT code searched for a lower electronic state, with the net spin free. The atoms were held in that search, so it can miss a state that is lower only once they have moved. For the states that count it found none more than 0.03 eV lower.", "With r²SCAN, VASP also relaxed the states that are stable or nearly so in a larger supercell, of 130 atoms whose images lie 12.8 Å apart, and corrected them likewise. That changed their energies by +0.86 eV at +4, +0.56 eV at +3, +0.25 eV at +2, +0.07 eV at +1, +0.01 eV at 0, −0.01 eV at −1, −0.12 eV at −2 and −0.06 eV at −3. HSE06 wasn't run in that cell, and its energies at those charges are given the same changes. A still larger cell might move a level by up to as much again, either way. Any other charge takes the change of the nearest one that was repeated without a trapped carrier. Where its own hole is spread and not trapped, that state takes the change of the one without it.", "As the Fermi level rises through the gap, the defect's charge seems to go from +4 to +3, then +1, then −1, then −3. (+4/+3) isn't settled, and came out 0.15 eV above the valence-band top and 3.77 eV below the conduction-band bottom. (+3/+1) isn't settled, and came out 0.24 eV above the valence-band top and 3.68 eV below the conduction-band bottom. It takes more than one electron at once (negative U), and there the charge +2 lies 0.31 eV higher. (+1/−1) lies 1.11 eV above the valence-band top and 2.81 eV below the conduction-band bottom. It takes more than one electron at once (negative U), and there the charge 0 lies 0.23 eV higher. (−1/−3) lies 1.18 eV above the valence-band top and 2.74 eV below the conduction-band bottom. It takes more than one electron at once, but there the charge −2 lies 0.02 eV higher, so near that a negative U isn't shown.", "Counting from the valence-band top, the study from r²SCAN's energies, in HSE06's gap of 3.88 eV on r²SCAN's structure, has (+3/+1) at 0.36 eV; (+1/−2) at 1.26 eV; (−2/−3) at 1.31 eV. That study's energy at a charge of −2 isn't plain r²SCAN's, whose self-interaction tends to spread a carrier. The trapped hole's energy is taken from its orbital, as calculated in the same structure without that carrier. Not all of that study's levels are settled.", "At a charge of −1, it has 4 O at 1.97 to 2.03 Å, where Zr had 6 O at 2.00 to 2.23 Å (of which 2 O are now 2.43 to 2.51 Å away). At a charge of +1, it has 6 O at 1.95 to 2.02 Å, where Zr had 6 O at 2.00 to 2.23 Å, and lies 0.3 Å off the site. At a charge of −3, it has 2 O at 1.96 Å, where Zr had 6 O at 2.00 to 2.23 Å (of which 4 O are now 2.61 to 3.35 Å away), and lies 1.2 Å off the site. At a charge of +3, it has 6 O at 1.96 to 2.06 Å, where Zr had 6 O at 2.00 to 2.23 Å, and lies 0.3 Å off the site, and 3 O atoms have moved 0.7 to 0.8 Å off their sites. At a charge of +4, with one unpaired electron and 58% of the atoms' spin on one Pb and two O, it has 6 O at 1.94 to 2.05 Å, where Zr had 6 O at 2.00 to 2.23 Å, and lies 0.3 Å off the site, and 3 O atoms have moved 0.7 to 0.8 Å off their sites.", "The defect's own relaxation in HSE06 gained 0.24 eV at +4, 0.13 eV at +3, 0.18 eV at +2, 0.14 eV at +1, 0.13 eV at 0, 0.12 eV at −1, 0.11 eV at −2 and 0.11 eV at −3. With self-interaction taken out, the study in r²SCAN traps a hole 1.31 eV from the valence-band top, at a charge of −2. Methods can differ by half an eV or more on such a carrier, even on one structure.", "The following capture's numbers are only for information, and aren't settled, since one of its two states isn't counted as stable. At a charge of +1 the defect can capture an electron from the conduction-band bottom, which frees 2.58 eV. The atoms then move, by 8.5 amu^½ Å in mass-weighted distance, and give 1.43 eV to phonons, so the emission peaks at 1.14 eV. Of that relaxation, 0.29 eV is the correction for the cell's size, mostly for the ions' polarisation beyond it. The motion and its forces are only those within the cell. By the forces that set off that motion, the phonons' mean energy is 69 meV, and so the Huang–Rhys factor is 21. That makes the band 0.74 eV wide at half its height in the cold, and 0.79 eV at 300 K. The two states' parabolas cross 0.23 eV up, which is the classical barrier to capture without light. Any error in HSE06's gap passes into these energies. This capture is at the level (+1/0), 1.34 eV above the valence-band top and 2.58 eV below the conduction-band bottom. That isn't among the levels above, since the state at a charge of 0 misses being stable by 0.23 eV where it comes nearest. In that state, with one unpaired electron and 63% of the atoms' spin on one Au and one O, it has 6 O at 1.96 to 2.28 Å, where Zr had 6 O at 2.00 to 2.23 Å.", "Where Au has a partly filled d or f shell, its levels are less sure, since its starting structures and spins come from semilocal functionals, and a hybrid too can misplace such a shell. That near the valence-band top, and at so high a charge, (+4/+3) and (+3/+1) may not lie in the gap at all, given the error of the correction for the cell's size. The search stops at a charge of +4, though the defect may have more electrons to lose. So a level may be missing where the Fermi level is low. Runs beyond it were made, but some didn't settle or moved atoms too far out for this cell.", "In such a compound of Pb and Ti, HSE06's gap may be too wide as well as too narrow, and the levels' depths err with it."], "on DD-RSH-CAM": ["Our DFT code then relaxed the perfect cell and ten of the defect's structures in DD-RSH-CAM, on the same lattice. The perfect cell's atoms moved by up to 0.06 Å, which gained 0.17 eV, and the defect's structures were given the same moves beforehand. The valence-band top and the gap of 4.42 eV are DD-RSH-CAM's by our DFT code for the crystal's own cell, whose atoms were relaxed likewise, but on a k-mesh and with its symmetry kept. That widened the gap by 0.05 eV. DD-RSH-CAM's share of exact exchange falls from 100% at short range to 16% at long range, which is the inverse of the crystal's electronic permittivity, and is half way between at 0.3 Å. Where a band edge is made of d levels whose shell isn't full, DD-RSH-CAM's gap can be far too wide: by 1 to 3 eV in the monoxides from MnO to NiO (Liu et al., 2020, J. Phys.: Condens. Matter 32, 015502). In our tests it is 0.7 eV too wide in TiO₂, whose shell is empty, and in LiCoO₂, whose cobalt has no moment, it is 6.5 eV where HSE06 gives 4.2.", "The study in r²SCAN has these doubts. At a charge of +3, but for the move of the valence-band top to HSE06's, holes are bound hardly more deeply than in the perfect crystal, if at all, and may lie on the host. So that charge isn't counted. Whether a charge more positive than +1 is stable isn't known, since that turns on an energy that this method can't give. The hybrid started only from its structures, so a level beside a charge of +3 isn't settled here either.", "A charge of +4 isn't counted, since its last carriers may belong to the host, and stay near the defect only in so small a cell. But it may be a real state of the defect.", "At each structure's end our DFT code searched for a lower electronic state, with the net spin free. The atoms were held in that search, so it can miss a state that is lower only once they have moved. For the states that count it found none more than 0.03 eV lower.", "With r²SCAN, VASP also relaxed the states that are stable or nearly so in a larger supercell, of 130 atoms whose images lie 12.8 Å apart, and corrected them likewise. That changed their energies by +0.86 eV at +4, +0.56 eV at +3, +0.25 eV at +2, +0.07 eV at +1, +0.01 eV at 0, −0.01 eV at −1, −0.12 eV at −2 and −0.06 eV at −3. DD-RSH-CAM wasn't run in that cell, and its energies at those charges are given the same changes. A still larger cell might move a level by up to as much again, either way. Any other charge takes the change of the nearest one that was repeated without a trapped carrier. Where its own hole is spread and not trapped, that state takes the change of the one without it.", "As the Fermi level rises through the gap, the defect's charge seems to go from +4 to +3, then +1, then −1, then −2, then −3. (+4/+3) isn't settled, and came out 0.37 eV above the valence-band top and 4.05 eV below the conduction-band bottom. (+3/+1) isn't settled, and came out 0.42 eV above the valence-band top and 4.00 eV below the conduction-band bottom. It takes more than one electron at once (negative U), and there the charge +2 lies 0.28 eV higher. (+1/−1) lies 1.17 eV above the valence-band top and 3.24 eV below the conduction-band bottom. It takes more than one electron at once (negative U), and there the charge 0 lies 0.22 eV higher. (−1/−2) lies 1.17 eV above the valence-band top and 3.24 eV below the conduction-band bottom. (−2/−3) lies 1.37 eV above the valence-band top and 3.04 eV below the conduction-band bottom.", "Counting from the valence-band top, the study from r²SCAN's energies, in HSE06's gap of 3.9 eV, has (+3/+1) at 0.36 eV; (+1/−2) at 1.26 eV; (−2/−3) at 1.31 eV. That puts (+3/+1) 3.51 eV, (+1/−2) 2.62 eV and (−2/−3) 2.57 eV below HSE06's conduction-band bottom. That study's energy at a charge of −2 isn't plain r²SCAN's, whose self-interaction tends to spread a carrier. The trapped hole's energy is taken from its orbital, as calculated in the same structure without that carrier. Not all of that study's levels are settled.", "At a charge of −1, it has 4 O at 1.96 to 2.04 Å, where Zr had 6 O at 1.99 to 2.24 Å (of which 2 O are now 2.45 to 2.51 Å away). At a charge of −2, with one unpaired electron and 69% of the atoms' spin on one Au and one O, it has 3 O at 1.95 to 2.26 Å, where Zr had 6 O at 1.99 to 2.24 Å (of which 3 O are now 2.82 to 3.29 Å away), and lies 1.1 Å off the site. At a charge of +1, it has 6 O at 1.93 to 2.02 Å, where Zr had 6 O at 1.99 to 2.24 Å, and lies 0.3 Å off the site. At a charge of −3, it has 2 O at 1.95 to 1.98 Å, where Zr had 6 O at 1.99 to 2.24 Å (of which 4 O are now 2.64 to 3.38 Å away), and lies 1.2 Å off the site. At a charge of +3, it has 6 O at 1.94 to 2.06 Å, where Zr had 6 O at 1.99 to 2.24 Å, and lies 0.3 Å off the site, and 3 O atoms have moved 0.7 to 0.8 Å off their sites.", "The defect's own relaxation in DD-RSH-CAM gained 0.44 eV at +4, 0.26 eV at +3, 0.38 eV at +2, 0.26 eV at +1, 0.24 eV at 0, 0.27 eV at −1, 0.25 eV at −2 and 0.28 eV at −3. With self-interaction taken out, the study in r²SCAN traps a hole 1.31 eV from the valence-band top, at a charge of −2. Methods can differ by half an eV or more on such a carrier, even on one structure.", "The following capture's numbers are only for information, and aren't settled, since one of its two states isn't counted as stable. At a charge of +1 the defect can capture an electron from the conduction-band bottom, which frees 3.02 eV. The atoms then move, by 9.2 amu^½ Å in mass-weighted distance, and give 1.57 eV to phonons, so the emission peaks at 1.45 eV. Of that relaxation, 0.30 eV is the correction for the cell's size, mostly for the ions' polarisation beyond it. The motion and its forces are only those within the cell. By the forces that set off that motion, the phonons' mean energy is 70 meV, and so the Huang–Rhys factor is 22. That makes the band 0.78 eV wide at half its height in the cold, and 0.84 eV at 300 K. The two states' parabolas cross 0.33 eV up, which is the classical barrier to capture without light. Any error in DD-RSH-CAM's gap passes into these energies. This capture is at the level (+1/0), 1.40 eV above the valence-band top and 3.02 eV below the conduction-band bottom. That isn't among the levels above, since the state at a charge of 0 misses being stable by 0.22 eV where it comes nearest. In that state, with one unpaired electron and 68% of the atoms' spin on one Au and one O, it has 6 O at 1.95 to 2.35 Å, where Zr had 6 O at 1.99 to 2.24 Å.", "Where Au has a partly filled d or f shell, its levels are less sure, since its starting structures and spins come from semilocal functionals, and a hybrid too can misplace such a shell. The search stops at a charge of +4, though the defect may have more electrons to lose. So a level may be missing where the Fermi level is low. Runs beyond it were made, but some didn't settle or moved atoms too far out for this cell.", "The charge −2 is stable by only 0.10 eV, which is within this method's error, so it may not be stable at all."]}, "run_times": ["HSE06 single point, with a search for lower states, in our DFT code, 2 runs (60 atoms): 232 to 816 s each on 8 vCPUs (AMD EPYC, Intel Xeon).", "HSE06 relaxation, with a search for lower states, in our DFT code, 13 runs (60 atoms): 218 to 1,525 s each on 8 vCPUs (AMD EPYC, Intel Xeon).", "HSE06 band edges of the host in our DFT code (10 atoms): 26 s on 16 vCPUs (AMD EPYC).", "HSE06 relaxation of the host's own cell in our DFT code (10 atoms): 149 s on 8 vCPUs (Intel Xeon).", "HSE06 band edges of the host in our DFT code (10 atoms): 80 s on 8 vCPUs (Intel Xeon).", "DD-RSH-CAM single point, with a search for lower states, in our DFT code, 2 runs (60 atoms): 562 to 1,064 s each on 8 vCPUs (AMD EPYC, Intel Xeon).", "DD-RSH-CAM relaxation, with a search for lower states, in our DFT code, 13 runs (60 atoms): 348 to 4,241 s each on 8 vCPUs (AMD EPYC, Intel Xeon).", "DD-RSH-CAM band edges of the host in our DFT code (10 atoms): 46 s on 16 vCPUs (AMD EPYC).", "DD-RSH-CAM relaxation of the host's own cell in our DFT code (10 atoms): 126 s on 8 vCPUs (AMD EPYC).", "DD-RSH-CAM band edges of the host in our DFT code (10 atoms): 94 s on 8 vCPUs (AMD EPYC).", "HSE06 single point of a reference in our DFT code, 2 runs (1 to 2 atoms): 15 to 41 s each on 8 vCPUs (AMD EPYC).", "r²SCAN single point, with a search for lower states, in our DFT code, 5 runs (60 atoms): 42 to 231 s each on 8 vCPUs (AMD EPYC, Intel Xeon).", "r²SCAN single point of a reference in our DFT code, 2 runs (1 to 2 atoms): 7 to 8 s each on 8 vCPUs (AMD EPYC, Intel Xeon)."]}